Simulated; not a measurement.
{"subject": "A step of wet etching: the Si–O bond of Si(OSiH₃)₂(OH)–OSiH₃, attacked in water by HF with acetic acid, with 3 further water molecules", "context": "The cluster is a free molecule that stands for one site of SiO₂, with no lattice to hold it. The etchant is met in HF diluted with acetic acid. Clusters and etchants are crossed systematically, so this needn't be a workable etch, and one step's rate isn't a film's etch rate.", "cluster_smiles": "O[Si:1](O[SiH3])(O[SiH3])[O:2][SiH3]", "etchant_smiles": "[FH:3].CC(O)=O", "numbered_atoms": "1 is the centre, 2 leaves it, and 3 or an atom like it attacks. Protons on N, O, S and halogens are free to move, so the names are of the starting forms.", "total_charge": 0, "method": {"search": "A learned potential (OrbMol-v2), with a correction for the solvent that we fitted to DFT, searched at random for the complexes, intermediates and saddles, with protons passing directly or by way of the other molecules. It kept only paths on which the named etchant breaks the named bond, though a water may bind the centre too, and which leave the cluster's other bonds whole. So an attack by another of the molecules, on another bond or on a capping group may be faster. Most of that search ran on a quicker network that we taught to copy the potential, which then refined the lowest. All structures are closed shells, so no path by way of radicals, or of the solid's own electrons and holes, was searched.", "structures_and_vibrations": "B3LYP-D4 in PySCF, in a C-PCM continuum of water with SMD's radii (but at least 2 Å for metals), then converged the lowest candidates, followed each saddle downhill to both its ends by relaxations in short steps, and gave the vibrations, by differences of its forces. Its basis is def2-SVP on H to F, and def2-TZVP on heavier atoms without the main groups' f functions, with diffuse functions on N, chalcogens and halogens. Every structure, vibration and energy here is from DFT or beyond. ", "energies": "Final energies are single points by PySCF, in the def2-TZVPD basis with density fitting, in SMD's continuum of water at 25 °C, with SMD18's radii for Br and I and at least 2 Å for each metal. Elements past Kr have def2's scalar-relativistic core potentials, and there is no other relativity, no spin–orbit coupling and no counterpoise correction. The second continuum is C-PCM, with 1.2 times the van der Waals radii (1.32 Å for H, and at least 2.4 Å for metals) and no surface tensions. The values in a vacuum are on the same structures. There most ions with two or more negative charges don't bind their last electrons, which only the basis holds in. CCSD(T) is a composite estimate of its basis limit in a vacuum, with ωB97M-V's solvation energy added: Hartree–Fock in quadruple zeta, MP2's correlation extrapolated from triple and quadruple zeta (both by PySCF), and Psi4's DLPNO-CCSD(T) less its local MP2 in triple zeta, with its normal cut-offs, but for a tight one on pairs and looser ones on triples. The bases are jun-cc-pV(n+d)Z for H, B to F and Al to Cl, cc-pwCVnZ for the d block, and aug-cc-pwCVnZ less its highest diffuse shell for the heavier p block, with core potentials from Cu on. The d block's outer cores and the heavier p block's d shells are correlated, and other cores are frozen. On 14 small reactions of ours, the local approximation was 0.014 eV (0.6% of their mean size) from canonical CCSD(T) on average, and at most 0.04 eV (3%), and bound every complex a little too weakly.", "charges_and_bond_orders": "Charges, Wiberg's bond orders (both in intrinsic atomic orbitals) and frontier levels are ωB97M-V's in SMD. Atoms are numbered by their lines in that point's own structure, and angles are in degrees.", "free_energies": "A free energy adds to each method's energy the zero-point and thermal terms of a rigid rotor and harmonic oscillator, with Grimme's free-rotor entropy for soft modes, at 1 mol/L. Each state is the lowest arrangement that was found for it, with no symmetry number or entropy of conformers, so values are for one bond. Changes of conformer and of hydrogen bonds, the moves of protons away from an intermediate's centre or within the reactants' and products' complexes, and a metal's uptake of water are all taken to be fast.", "barriers_and_rates": "The barrier is the largest rise in free energy along the path, from the separate reactants, their complex, or any intermediate that is reached before that rise's top. B3LYP-D4, with estimated thermal terms, judges which minima off the path are so reached. But where such a minimum seemed deep enough to raise the barrier, and its way in lay within about 30 kJ/mol of that top, ωB97M-V at 25 °C settles it for all methods. Every method's barrier is along the path that is lowest by ωB97M-V, which needn't be its own lowest. Rates are Eyring's, with no tunnelling or recrossing. The continuum is that of pure water at 25 °C at every temperature, which is a rough stand-in for a hot or concentrated bath, and its own entropy is counted in the energy. Bringing molecules together costs a gas's entropy here, so a barrier from the separate reactants probably grows too fast with temperature, by roughly 15 kJ/mol in 100 K, and these rates give no reliable activation energy."}, "known_errors": "These calculations missed their check against measurements, in every method. On 31 measured rates of molecules in water, ωB97M-V's barriers are 13 kJ/mol (17%) off on average, which is over a hundredfold in rate. It orders 49 of 53 clearly different pairs of molecules' rates rightly, but its differences are about as far off as the measured ones are large. Against 19 etch rates of Si, Ge and their compounds, each taken as one site's barrier, it's 27 kJ/mol (30%) off, and orders only 16 of 21 clear pairs rightly, so it doesn't predict selectivities. Its 22 activation energies are 30 kJ/mol (51%) too low on average. No molecule tested an oxidation, fluoride's attack on Si, or any bond of Si or Ge but Si–O, and nothing tested HfO₂, ZrO₂, a low-k film or any III–V compound but AlN. For Si–O bonds, ωB97M-V's barriers are 13 kJ/mol (19%) too high on average for four methylsiloxanes with H₃O⁺ and OH⁻, but 30 (30%) too low against six etch rates of silica. In our own tests, three new searches in place of the one, with an earlier and less thorough way of following them up, moved 102 barriers by 4 kJ/mol (6%) on average, 13 of them by over 10, and by at most 26. Converging and vibrating the structures again in a triple-zeta basis on every atom moved 21 smaller cases' barriers by 1.2 kJ/mol (1.4%) on average, and by at most 4. The forces leave out the grid's response. Adding it, on a finer grid, moved 34 structures' free energies by 0.3 kJ/mol on average (0.4% of a typical barrier), and by at most 3.", "separate_reactants": {"about": "The zero of every level is the cluster alone at 1 mol/L, and the etchant together with its waters at 1 mol/L, each in the continuum. That leaves out the coming together of C₂H₄O₂ and HF from a dilute bath, whose free energy is +5 kJ/mol by ωB97M-V at 1 mol/L, from three waters round each.", "cluster": {"centre": "Si2", "centre's_charge": 1.96, "centre's_neighbours": [{"atoms": "Si2–O7", "group": "O(Si), which leaves", "length_ang": 1.622, "bond_order": 0.72, "charge": -1.02, "hydrogen_bonds_accepted": 0}, {"atoms": "Si2–O1", "group": "OH", "length_ang": 1.63, "bond_order": 0.76, "charge": -0.91, "hydrogen_bonds_accepted": 0, "angle_from_the_leaving_atom": 111}, {"atoms": "Si2–O3", "group": "O(Si)", "length_ang": 1.622, "bond_order": 0.72, "charge": -1.02, "hydrogen_bonds_accepted": 0, "angle_from_the_leaving_atom": 109}, {"atoms": "Si2–O5", "group": "O(Si)", "length_ang": 1.616, "bond_order": 0.73, "charge": -1.02, "hydrogen_bonds_accepted": 0, "angle_from_the_leaving_atom": 110}], "highest_filled_eV": -11.045, "lowest_empty_eV": 0.694}, "etchant_with_its_waters": {"molecules": "C₂H₄O₂ + HF + 3 H₂O", "highest_filled_eV": -10.749}}, "mechanism": "associative: the centre takes a new group, and the bond breaks afterwards", "lowest_path_found": [{"point": "the reactants' complex", "molecules": "Si₄H₁₀O₄ + C₂H₄O₂ + F⁻ + H₃O⁺ + 2 H₂O", "free_energy_at_25_C_kJ_per_mol": {"ωB97M-V": 22.8, "PBE0-D3(BJ)": 16.6, "r²SCAN-D4": 14.7, "LC-ωPBE-D3(BJ)": 18.4, "ωB97M-V in C-PCM": 33.0}, "energy_without_thermal_terms_by_ωB97M-V_kJ_per_mol": -49.7, "centre": "Si2", "centre's_charge": 1.94, "centre's_neighbours": [{"atoms": "Si2–O7", "group": "O(Si), which leaves", "length_ang": 1.619, "bond_order": 0.73, "charge": -1.01, "hydrogen_bonds_accepted": 0}, {"atoms": "Si2–O1", "group": "OH", "length_ang": 1.628, "bond_order": 0.76, "charge": -0.91, "hydrogen_bonds_accepted": 1, "angle_from_the_leaving_atom": 110}, {"atoms": "Si2–O3", "group": "O(Si)", "length_ang": 1.622, "bond_order": 0.72, "charge": -1.01, "hydrogen_bonds_accepted": 0, "angle_from_the_leaving_atom": 109}, {"atoms": "Si2–O5", "group": "O(Si)", "length_ang": 1.619, "bond_order": 0.73, "charge": -1.01, "hydrogen_bonds_accepted": 0, "angle_from_the_leaving_atom": 109}]}, {"point": "saddle 1", "what": "Between the two ends of its descents, Si2–F9 forms and H27 moves from F9 to O13.", "unstable_mode_per_cm": "130i", "that_mode_mostly_changes": ["Si2–F9"], "free_energy_at_25_C_kJ_per_mol": {"ωB97M-V": 50.1, "PBE0-D3(BJ)": 54.5, "r²SCAN-D4": 42.5, "LC-ωPBE-D3(BJ)": 55.3, "ωB97M-V in C-PCM": 59.7}, "energy_without_thermal_terms_by_ωB97M-V_kJ_per_mol": -28.0, "centre": "Si2", "centre's_charge": 1.9, "centre's_neighbours": [{"atoms": "Si2–O7", "group": "O(Si), which leaves", "length_ang": 1.682, "bond_order": 0.62, "charge": -1.01, "hydrogen_bonds_accepted": 1}, {"atoms": "Si2–O1", "group": "OH", "length_ang": 1.652, "bond_order": 0.71, "charge": -0.86, "hydrogen_bonds_accepted": 1, "angle_from_the_leaving_atom": 98}, {"atoms": "Si2–O3", "group": "O(Si)", "length_ang": 1.632, "bond_order": 0.72, "charge": -1.01, "hydrogen_bonds_accepted": 0, "angle_from_the_leaving_atom": 100}, {"atoms": "Si2–O5", "group": "O(Si)", "length_ang": 1.634, "bond_order": 0.72, "charge": -1.0, "hydrogen_bonds_accepted": 0, "angle_from_the_leaving_atom": 99}, {"atoms": "Si2–F9", "group": "F", "length_ang": 2.223, "bond_order": 0.2, "charge": -0.63, "hydrogen_bonds_accepted": 1, "angle_from_the_leaving_atom": 179}], "other_changing_bonds": [{"atoms": "F9–H27", "length_ang": 1.407, "bond_order": 0.2}, {"atoms": "O13–H27", "length_ang": 1.042, "bond_order": 0.62}]}, {"point": "intermediate 1", "what": "an adduct", "molecules": "Si₄H₁₀O₄F⁻ + C₂H₄O₂ + H₃O⁺ + 2 H₂O", "free_energy_at_25_C_kJ_per_mol": {"ωB97M-V": 39.1, "PBE0-D3(BJ)": 41.2, "r²SCAN-D4": 31.4, "LC-ωPBE-D3(BJ)": 42.3, "ωB97M-V in C-PCM": 48.6}, "energy_without_thermal_terms_by_ωB97M-V_kJ_per_mol": -40.7, "centre": "Si2", "centre's_charge": 1.9, "centre's_neighbours": [{"atoms": "Si2–O7", "group": "O(Si), which leaves", "length_ang": 1.788, "bond_order": 0.51, "charge": -1.0, "hydrogen_bonds_accepted": 1}, {"atoms": "Si2–O1", "group": "OH", "length_ang": 1.681, "bond_order": 0.67, "charge": -0.84, "hydrogen_bonds_accepted": 1, "angle_from_the_leaving_atom": 91}, {"atoms": "Si2–O3", "group": "O(Si)", "length_ang": 1.663, "bond_order": 0.67, "charge": -1.01, "hydrogen_bonds_accepted": 0, "angle_from_the_leaving_atom": 90}, {"atoms": "Si2–O5", "group": "O(Si)", "length_ang": 1.661, "bond_order": 0.68, "charge": -1.02, "hydrogen_bonds_accepted": 0, "angle_from_the_leaving_atom": 93}, {"atoms": "Si2–F9", "group": "F", "length_ang": 1.751, "bond_order": 0.46, "charge": -0.61, "hydrogen_bonds_accepted": 1, "angle_from_the_leaving_atom": 178}]}, {"point": "saddle 2", "what": "Between the two ends of its descents, H35 moves from O15 to O7.", "unstable_mode_per_cm": "350i", "that_mode_mostly_changes": ["O15–H35", "O7–H35"], "free_energy_at_25_C_kJ_per_mol": {"ωB97M-V": 41.5, "PBE0-D3(BJ)": 46.0, "r²SCAN-D4": 36.6, "LC-ωPBE-D3(BJ)": 43.3, "ωB97M-V in C-PCM": 48.9}, "energy_without_thermal_terms_by_ωB97M-V_kJ_per_mol": -30.5, "note": "By ωB97M-V, with the thermal terms, it lies under a neighbouring minimum, and so is no barrier from that side.", "centre": "Si2", "centre's_charge": 1.92, "centre's_neighbours": [{"atoms": "Si2–O7", "group": "OH(Si), which leaves", "length_ang": 1.873, "bond_order": 0.41, "charge": -0.89, "hydrogen_bonds_accepted": 0}, {"atoms": "Si2–O1", "group": "OH", "length_ang": 1.678, "bond_order": 0.68, "charge": -0.85, "hydrogen_bonds_accepted": 1, "angle_from_the_leaving_atom": 86}, {"atoms": "Si2–O3", "group": "O(Si)", "length_ang": 1.655, "bond_order": 0.67, "charge": -1.01, "hydrogen_bonds_accepted": 0, "angle_from_the_leaving_atom": 86}, {"atoms": "Si2–O5", "group": "O(Si)", "length_ang": 1.648, "bond_order": 0.7, "charge": -1.01, "hydrogen_bonds_accepted": 0, "angle_from_the_leaving_atom": 91}, {"atoms": "Si2–F9", "group": "F", "length_ang": 1.7, "bond_order": 0.52, "charge": -0.63, "hydrogen_bonds_accepted": 0, "angle_from_the_leaving_atom": 176}], "other_changing_bonds": [{"atoms": "O7–H35", "length_ang": 1.157, "bond_order": 0.46}, {"atoms": "O15–H35", "length_ang": 1.263, "bond_order": 0.37}]}, {"point": "intermediate 2", "what": "an adduct", "molecules": "Si₄H₁₁O₄F + C₂H₄O₂ + 3 H₂O", "free_energy_at_25_C_kJ_per_mol": {"ωB97M-V": 42.7, "PBE0-D3(BJ)": 49.6, "r²SCAN-D4": 40.5, "LC-ωPBE-D3(BJ)": 47.5, "ωB97M-V in C-PCM": 49.2}, "energy_without_thermal_terms_by_ωB97M-V_kJ_per_mol": -34.3, "centre": "Si2", "centre's_charge": 1.92, "centre's_neighbours": [{"atoms": "Si2–O7", "group": "OH(Si), which leaves", "length_ang": 1.865, "bond_order": 0.41, "charge": -0.85, "hydrogen_bonds_accepted": 0}, {"atoms": "Si2–O1", "group": "OH", "length_ang": 1.681, "bond_order": 0.67, "charge": -0.84, "hydrogen_bonds_accepted": 2, "angle_from_the_leaving_atom": 87}, {"atoms": "Si2–O3", "group": "O(Si)", "length_ang": 1.651, "bond_order": 0.68, "charge": -1.0, "hydrogen_bonds_accepted": 0, "angle_from_the_leaving_atom": 86}, {"atoms": "Si2–O5", "group": "O(Si)", "length_ang": 1.644, "bond_order": 0.71, "charge": -1.01, "hydrogen_bonds_accepted": 0, "angle_from_the_leaving_atom": 89}, {"atoms": "Si2–F9", "group": "F", "length_ang": 1.707, "bond_order": 0.51, "charge": -0.62, "hydrogen_bonds_accepted": 0, "angle_from_the_leaving_atom": 177}]}, {"point": "saddle 3", "what": "Between the two ends of its descents, Si2–O7 breaks.", "unstable_mode_per_cm": "89i", "that_mode_mostly_changes": ["Si2–O7"], "free_energy_at_25_C_kJ_per_mol": {"ωB97M-V": 39.9, "PBE0-D3(BJ)": 49.0, "r²SCAN-D4": 41.6, "LC-ωPBE-D3(BJ)": 44.8, "ωB97M-V in C-PCM": 49.8}, "energy_without_thermal_terms_by_ωB97M-V_kJ_per_mol": -37.1, "note": "By ωB97M-V, with the thermal terms, it lies under a neighbouring minimum, and so is no barrier from that side.", "centre": "Si2", "centre's_charge": 1.94, "centre's_neighbours": [{"atoms": "Si2–O7", "group": "OH(Si), which leaves", "length_ang": 2.18, "bond_order": 0.24, "charge": -0.86, "hydrogen_bonds_accepted": 0}, {"atoms": "Si2–O1", "group": "OH", "length_ang": 1.645, "bond_order": 0.74, "charge": -0.86, "hydrogen_bonds_accepted": 1, "angle_from_the_leaving_atom": 85}, {"atoms": "Si2–O3", "group": "O(Si)", "length_ang": 1.635, "bond_order": 0.71, "charge": -1.0, "hydrogen_bonds_accepted": 1, "angle_from_the_leaving_atom": 85}, {"atoms": "Si2–O5", "group": "O(Si)", "length_ang": 1.631, "bond_order": 0.7, "charge": -1.0, "hydrogen_bonds_accepted": 0, "angle_from_the_leaving_atom": 80}, {"atoms": "Si2–F9", "group": "F", "length_ang": 1.652, "bond_order": 0.56, "charge": -0.61, "hydrogen_bonds_accepted": 0, "angle_from_the_leaving_atom": 178}]}, {"point": "the products' complex", "molecules": "Si₃H₇O₃F + C₂H₄O₂ + SiH₄O + 3 H₂O", "free_energy_at_25_C_kJ_per_mol": {"ωB97M-V": 19.0, "PBE0-D3(BJ)": 18.0, "r²SCAN-D4": 17.1, "LC-ωPBE-D3(BJ)": 21.0, "ωB97M-V in C-PCM": 24.3}, "energy_without_thermal_terms_by_ωB97M-V_kJ_per_mol": -51.9, "centre": "Si2", "centre's_charge": 2.0, "centre's_neighbours": [{"atoms": "Si2–O7", "group": "OH(Si), which leaves", "length_ang": 3.601, "bond_order": 0, "charge": -0.89, "hydrogen_bonds_accepted": 1}, {"atoms": "Si2–O1", "group": "OH", "length_ang": 1.618, "bond_order": 0.77, "charge": -0.9, "hydrogen_bonds_accepted": 1}, {"atoms": "Si2–O3", "group": "O(Si)", "length_ang": 1.606, "bond_order": 0.75, "charge": -1.01, "hydrogen_bonds_accepted": 0}, {"atoms": "Si2–O5", "group": "O(Si)", "length_ang": 1.606, "bond_order": 0.75, "charge": -1.01, "hydrogen_bonds_accepted": 0}, {"atoms": "Si2–F9", "group": "F", "length_ang": 1.606, "bond_order": 0.63, "charge": -0.58, "hydrogen_bonds_accepted": 0}]}], "barrier": {"at_25_C_kJ_per_mol": {"ωB97M-V": 50.1, "PBE0-D3(BJ)": 54.5, "r²SCAN-D4": 42.5, "LC-ωPBE-D3(BJ)": 55.3, "ωB97M-V in C-PCM": 59.7}, "range_over_the_methods_kJ_per_mol": 17.2, "that_range_as_percent_of_ωB97M-V's_barrier": 34, "by_ωB97M-V_it_runs": "from the separate reactants to saddle 1", "its_parts_by_ωB97M-V_kJ_per_mol": {"energy_in_a_vacuum": -25.5, "the_continuum": -2.5, "zero_point_energy": 12.9, "thermal_enthalpy": -4.8, "minus_T_times_entropy": 69.9}, "the_same_rise_by_the_structures'_B3LYP-D4_kJ_per_mol": 55.6}, "rates": [{"celsius": 25, "barrier_by_ωB97M-V_kJ_per_mol": 50.1, "log10_of_the_rate_per_second_with_1_mol_per_L_of_etchant_with_its_parts_together": {"ωB97M-V": 4.0, "PBE0-D3(BJ)": 3.2, "r²SCAN-D4": 5.4, "LC-ωPBE-D3(BJ)": 3.1, "ωB97M-V in C-PCM": 2.3}}, {"celsius": 80, "barrier_by_ωB97M-V_kJ_per_mol": 62.6, "log10_of_the_rate_per_second_with_1_mol_per_L_of_etchant_with_its_parts_together": {"ωB97M-V": 3.6, "PBE0-D3(BJ)": 3.0, "r²SCAN-D4": 4.7, "LC-ωPBE-D3(BJ)": 2.8, "ωB97M-V in C-PCM": 2.2}}], "another_path": {"mechanism": "associative: the centre takes a new group, and the bond breaks afterwards", "points": ["the reactants' complex", "saddle 1", "intermediate 1", {"point": "saddle 4", "what": "Between the two ends of its descents, H17 moves from O16 to O1.", "unstable_mode_per_cm": "457i", "that_mode_mostly_changes": ["O16–H17", "O1–H17"], "free_energy_at_25_C_kJ_per_mol": {"ωB97M-V": 37.4, "PBE0-D3(BJ)": 38.7, "r²SCAN-D4": 28.4, "LC-ωPBE-D3(BJ)": 37.2, "ωB97M-V in C-PCM": 43.3}, "energy_without_thermal_terms_by_ωB97M-V_kJ_per_mol": -31.9, "note": "By ωB97M-V, with the thermal terms, it lies under a neighbouring minimum, and so is no barrier from that side.", "centre": "Si2", "centre's_charge": 1.91, "centre's_neighbours": [{"atoms": "Si2–O7", "group": "O(Si), which leaves", "length_ang": 1.768, "bond_order": 0.53, "charge": -1.0, "hydrogen_bonds_accepted": 1}, {"atoms": "Si2–O1", "group": "OH", "length_ang": 1.702, "bond_order": 0.62, "charge": -0.77, "hydrogen_bonds_accepted": 1, "angle_from_the_leaving_atom": 90}, {"atoms": "Si2–O3", "group": "O(Si)", "length_ang": 1.66, "bond_order": 0.67, "charge": -1.01, "hydrogen_bonds_accepted": 0, "angle_from_the_leaving_atom": 90}, {"atoms": "Si2–O5", "group": "O(Si)", "length_ang": 1.657, "bond_order": 0.69, "charge": -1.01, "hydrogen_bonds_accepted": 0, "angle_from_the_leaving_atom": 94}, {"atoms": "Si2–F9", "group": "F", "length_ang": 1.738, "bond_order": 0.47, "charge": -0.61, "hydrogen_bonds_accepted": 1, "angle_from_the_leaving_atom": 176}], "other_changing_bonds": [{"atoms": "O1–H17", "length_ang": 1.205, "bond_order": 0.41}, {"atoms": "O16–H17", "length_ang": 1.203, "bond_order": 0.42}]}, {"point": "intermediate 3", "what": "an adduct", "molecules": "Si₄H₁₁O₄F + C₂H₄O₂ + 3 H₂O", "free_energy_at_25_C_kJ_per_mol": {"ωB97M-V": 23.8, "PBE0-D3(BJ)": 32.0, "r²SCAN-D4": 22.7, "LC-ωPBE-D3(BJ)": 28.8, "ωB97M-V in C-PCM": 32.4}, "energy_without_thermal_terms_by_ωB97M-V_kJ_per_mol": -53.7, "centre": "Si2", "centre's_charge": 1.91, "centre's_neighbours": [{"atoms": "Si2–O7", "group": "O(Si), which leaves", "length_ang": 1.647, "bond_order": 0.7, "charge": -1.01, "hydrogen_bonds_accepted": 0}, {"atoms": "Si2–O1", "group": "OH₂", "length_ang": 1.883, "bond_order": 0.41, "charge": -0.7, "hydrogen_bonds_accepted": 0, "angle_from_the_leaving_atom": 89}, {"atoms": "Si2–O3", "group": "O(Si)", "length_ang": 1.647, "bond_order": 0.7, "charge": -1.01, "hydrogen_bonds_accepted": 0, "angle_from_the_leaving_atom": 120}, {"atoms": "Si2–O5", "group": "O(Si)", "length_ang": 1.664, "bond_order": 0.67, "charge": -1.0, "hydrogen_bonds_accepted": 1, "angle_from_the_leaving_atom": 118}, {"atoms": "Si2–F9", "group": "F", "length_ang": 1.72, "bond_order": 0.49, "charge": -0.61, "hydrogen_bonds_accepted": 0, "angle_from_the_leaving_atom": 93}], "imaginary_modes_counted_as_real_per_cm": ["9i"]}, {"point": "saddle 5", "what": "Between the two ends of its descents, Si2–O7 breaks, H31 moves from O12 to O7 and H35 moves from O1 to O13.", "unstable_mode_per_cm": "398i", "that_mode_mostly_changes": ["O1–H35", "O13–H35"], "free_energy_at_25_C_kJ_per_mol": {"ωB97M-V": 49.5, "PBE0-D3(BJ)": 50.3, "r²SCAN-D4": 41.1, "LC-ωPBE-D3(BJ)": 48.5, "ωB97M-V in C-PCM": 58.2}, "energy_without_thermal_terms_by_ωB97M-V_kJ_per_mol": -16.4, "centre": "Si2", "centre's_charge": 1.91, "centre's_neighbours": [{"atoms": "Si2–O7", "group": "O(Si), which leaves", "length_ang": 1.804, "bond_order": 0.48, "charge": -0.97, "hydrogen_bonds_accepted": 1}, {"atoms": "Si2–O1", "group": "OH", "length_ang": 1.705, "bond_order": 0.62, "charge": -0.79, "hydrogen_bonds_accepted": 2, "angle_from_the_leaving_atom": 87}, {"atoms": "Si2–O3", "group": "O(Si)", "length_ang": 1.655, "bond_order": 0.7, "charge": -1.01, "hydrogen_bonds_accepted": 0, "angle_from_the_leaving_atom": 92}, {"atoms": "Si2–O5", "group": "O(Si)", "length_ang": 1.662, "bond_order": 0.67, "charge": -1.01, "hydrogen_bonds_accepted": 0, "angle_from_the_leaving_atom": 89}, {"atoms": "Si2–F9", "group": "F", "length_ang": 1.706, "bond_order": 0.51, "charge": -0.63, "hydrogen_bonds_accepted": 0, "angle_from_the_leaving_atom": 176}], "other_changing_bonds": [{"atoms": "O1–H35", "length_ang": 1.278, "bond_order": 0.34}, {"atoms": "O7–H31", "length_ang": 1.443, "bond_order": 0.22}, {"atoms": "O12–H31", "length_ang": 1.059, "bond_order": 0.6}, {"atoms": "O13–H35", "length_ang": 1.143, "bond_order": 0.48}]}, "the products' complex"], "barrier_at_25_C_kJ_per_mol": {"ωB97M-V": 50.1, "PBE0-D3(BJ)": 54.5, "r²SCAN-D4": 42.5, "LC-ωPBE-D3(BJ)": 55.3, "ωB97M-V in C-PCM": 59.7}}, "net_reaction": {"about": "That bond's reaction with the neutral reagent, between separate molecules in the continuum with no explicit water, each at 1 mol/L but for water, which is pure. Against eight measured equilibria, ωB97M-V's net reactions are 28 kJ/mol (109%) too favourable for the four in which HF replaces a borate's OH, and 6 (47%) off on average for the rest. Against the NBS tables (Wagman et al., J. Phys. Chem. Ref. Data 11, Suppl. 2, 1982), ωB97M-V in SMD hydrates a lone HF 14 kJ/mol (43%) too weakly, and a water 4 kJ/mol (16%) too strongly, which by itself makes the side with HF too high.", "smiles": "F + O[Si](O[SiH3])(O[SiH3])O[SiH3] >> O[SiH3] + O[Si](F)(O[SiH3])O[SiH3]", "free_energy_at_25_C_kJ_per_mol": {"ωB97M-V": -27.0, "PBE0-D3(BJ)": -24.5, "r²SCAN-D4": -29.9, "LC-ωPBE-D3(BJ)": -22.6, "CCSD(T)": -26.2, "ωB97M-V in C-PCM": -24.2}, "energy_without_thermal_terms_by_ωB97M-V_kJ_per_mol": -20.9}, "other_saddles_or_held_points": {"about": "These are the structures' own B3LYP-D4 energies, with no thermal terms, above the reactants' complex. None is on the paths above.", "list": [{"between": ["the products' complex", "intermediate 1"], "is_a_saddle": true, "energy_kJ_per_mol": 51.6, "changing_bonds_ang": ["Si–O 2.23", "O–H 1.03", "O–H 1.51"]}]}, "starts_in_the_search": 9060, "series": ["Si–OSiH₃, with OH or OSiH₃ on the centre, in which what changes is the number of OSiH₃ groups on the centre", "Si(OSiH₃)₂R–OSiH₃, in which what changes is the group R on the centre", "Si(OH)–OSiH₃, with OSiH₃ or NHSiH₃ on the centre, in which what changes is the number of NHSiH₃ groups on the centre", "M(OSiH₃)₂(OH)–OSiH₃, in which what changes is the element M", "Si(OSiH₃)₂(OH)–OSiH₃ with each etchant"], "structures_ang": {"the separate cluster": ["O -2.136 1.673 -0.412", "Si -0.853 0.694 -0.181", "O -0.679 -0.334 -1.424", "Si -0.400 -1.881 -1.924", "O -1.164 -0.119 1.180", "Si -0.639 -0.753 2.608", "O 0.509 1.562 -0.025", "Si 2.131 1.660 -0.311", "H -2.162 2.243 -1.194", "H -0.120 -2.741 -0.749", "H 0.766 -1.879 -2.837", "H -1.598 -2.378 -2.639", "H -0.802 -2.225 2.562", "H 0.788 -0.408 2.813", "H -1.459 -0.191 3.706", "H 2.403 2.894 -1.083", "H 2.575 0.473 -1.080", "H 2.839 1.712 0.989"], "the reactants' complex": ["O -0.187 2.139 0.152", "Si 1.078 1.116 0.230", "O 0.655 -0.347 -0.328", "Si 0.979 -1.719 -1.177", "O 2.263 1.745 -0.675", "Si 2.901 2.105 -2.151", "O 1.595 0.973 1.758", "Si 2.153 0.003 2.968", "F -2.326 1.224 1.200", "C -0.702 -3.082 2.506", "C -1.385 -1.980 1.756", "O -1.370 -0.821 2.375", "O -1.892 -2.155 0.643", "O -0.773 2.740 -2.471", "O -3.072 -0.227 -0.627", "O -2.058 0.405 -2.875", "H -1.044 1.844 0.584", "H 2.250 -1.546 -1.922", "H -0.126 -1.963 -2.132", "H 1.105 -2.859 -0.242", "H 2.680 3.540 -2.444", "H 4.354 1.821 -2.106", "H 2.257 1.273 -3.195", "H 3.509 0.462 3.349", "H 2.215 -1.402 2.502", "H 1.246 0.114 4.132", "H -2.828 0.497 0.072", "H -0.902 -3.003 3.583", "H 0.384 -2.969 2.356", "H -1.014 -4.060 2.118", "H -1.791 -0.052 1.864", "H -1.336 3.522 -2.575", "H -0.603 2.663 -1.504", "H -2.628 0.011 -1.531", "H -2.619 -1.045 -0.235", "H -1.572 1.269 -2.780", "H -1.398 -0.237 -3.179"], "saddle 1": ["O 0.818 -0.341 0.528", "Si -0.392 -1.405 0.160", "O -1.337 -1.030 -1.116", "Si -2.548 0.036 -1.468", "O -1.044 -2.280 1.376", "Si -2.038 -2.017 2.670", "O 0.561 -2.601 -0.541", "Si 0.908 -4.148 -0.081", "F -1.631 0.170 1.122", "C -0.230 4.561 0.960", "C -0.341 3.068 0.972", "O 0.571 2.323 0.584", "O -1.476 2.596 1.414", "O 2.929 -0.060 -0.900", "O 2.033 -1.652 -2.708", "O 2.669 2.474 -1.157", "H 0.576 0.610 0.672", "H -2.106 1.443 -1.348", "H -3.764 -0.206 -0.659", "H -2.885 -0.219 -2.892", "H -1.477 -1.033 3.621", "H -3.409 -1.641 2.259", "H -2.112 -3.330 3.361", "H 1.883 -4.676 -1.063", "H 1.510 -4.179 1.274", "H -0.309 -4.996 -0.096", "H -1.524 1.560 1.315", "H 0.783 4.874 0.679", "H -0.494 4.961 1.950", "H -0.958 4.964 0.237", "H 2.877 0.948 -1.105", "H 2.143 -0.231 -0.266", "H 2.673 -0.598 -1.732", "H 1.413 -2.065 -2.062", "H 1.468 -1.246 -3.385", "H 1.900 2.591 -0.547", "H 2.358 2.774 -2.026"], "intermediate 1": ["O -0.632 1.087 0.263", "Si 0.456 0.313 1.284", "O 1.516 1.184 2.224", "Si 1.527 1.854 3.725", "O 0.394 -1.340 1.434", "Si 1.303 -2.607 0.912", "O 1.683 0.237 -0.014", "Si 3.201 0.888 0.054", "F -0.756 0.444 2.541", "C -0.163 -0.711 -4.355", "C 0.112 -0.176 -2.984", "O 1.204 -0.646 -2.425", "O -0.620 0.640 -2.413", "O -3.380 0.316 -2.141", "O -3.184 -0.712 2.284", "O -3.143 0.984 0.338", "H -2.104 1.085 0.360", "H 2.867 2.460 3.916", "H 1.308 0.830 4.776", "H 0.497 2.914 3.852", "H 1.094 -2.870 -0.532", "H 2.748 -2.384 1.163", "H 0.864 -3.798 1.679", "H 3.842 0.545 -1.242", "H 3.183 2.366 0.176", "H 4.028 0.310 1.139", "H -0.447 1.031 -0.704", "H -1.090 -0.285 -4.756", "H -0.237 -1.809 -4.308", "H 0.683 -0.467 -5.016", "H 1.343 -0.286 -1.483", "H -3.607 -0.611 -2.313", "H -2.432 0.404 -2.393", "H -2.264 -0.440 2.502", "H -3.125 -1.651 2.047", "H -3.325 0.249 1.018", "H -3.343 0.651 -0.608"], "saddle 2": ["O 0.712 1.173 0.151", "Si -0.925 1.537 0.206", "O -1.785 1.452 1.618", "Si -2.291 2.484 2.799", "O -1.747 1.778 -1.202", "Si -2.896 1.023 -2.106", "O -1.196 -0.311 0.082", "Si -1.982 -1.255 1.225", "F -0.598 3.195 0.392", "C 3.004 -2.730 1.908", "C 2.395 -1.729 0.975", "O 1.783 -0.736 1.579", "O 2.457 -1.823 -0.256", "O 3.188 0.444 -1.854", "O 0.102 -1.419 -1.635", "O 0.881 0.473 -3.327", "H 1.293 1.947 0.176", "H -1.134 3.095 3.498", "H -3.078 1.679 3.762", "H -3.148 3.554 2.234", "H -2.325 -0.116 -2.863", "H -3.428 2.022 -3.062", "H -3.998 0.530 -1.244", "H -3.407 -0.881 1.332", "H -1.316 -1.192 2.542", "H -1.876 -2.635 0.694", "H 0.967 -1.605 -1.198", "H 3.486 -3.538 1.347", "H 2.220 -3.137 2.565", "H 3.741 -2.223 2.552", "H 1.387 -0.058 0.941", "H 4.005 0.186 -2.307", "H 2.965 -0.319 -1.282", "H 0.317 -0.740 -2.342", "H -0.590 -0.847 -0.746", "H 1.040 0.185 -4.239", "H 1.777 0.537 -2.912"], "intermediate 2": ["O 0.811 1.021 0.587", "Si -0.814 1.380 0.348", "O -1.865 1.369 1.622", "Si -2.480 2.454 2.703", "O -1.357 1.497 -1.199", "Si -1.476 2.691 -2.330", "O -1.111 -0.459 0.269", "Si -1.915 -1.368 1.445", "F -0.516 3.055 0.496", "C 2.737 -3.394 1.592", "C 2.252 -2.206 0.818", "O 1.789 -1.235 1.579", "O 2.270 -2.145 -0.414", "O 2.465 0.401 -1.705", "O -0.224 -1.731 -1.657", "O 0.536 -0.019 -3.610", "H 1.348 1.782 0.858", "H -1.396 3.070 3.504", "H -3.387 1.696 3.596", "H -3.245 3.513 2.002", "H -2.363 3.779 -1.850", "H -2.066 2.088 -3.546", "H -0.142 3.252 -2.650", "H -3.358 -1.056 1.458", "H -1.300 -1.160 2.770", "H -1.710 -2.768 1.009", "H 0.667 -1.974 -1.328", "H 3.195 -4.130 0.922", "H 1.881 -3.848 2.116", "H 3.457 -3.071 2.359", "H 1.446 -0.437 1.073", "H 1.904 0.827 -1.028", "H 2.523 -0.514 -1.360", "H -0.046 -1.137 -2.436", "H -0.738 -0.983 -0.591", "H 0.919 -0.453 -4.388", "H 1.309 0.211 -3.034"], "saddle 3": ["O 0.584 -1.164 1.645", "Si 1.526 -0.645 0.401", "O 1.072 0.707 -0.400", "Si 0.464 1.134 -1.882", "O 2.523 -1.674 -0.377", "Si 4.134 -2.020 -0.509", "O 0.081 -1.670 -0.868", "Si 0.505 -2.952 -1.863", "F 2.641 0.070 1.388", "C -3.745 2.292 -0.309", "C -2.484 2.127 0.485", "O -2.120 1.056 0.974", "O -1.764 3.225 0.599", "O -2.411 -1.293 -0.329", "O 0.574 2.766 1.632", "O 0.235 0.851 3.585", "H -0.218 -1.664 1.437", "H -1.001 0.944 -1.928", "H 0.779 2.570 -2.055", "H 1.115 0.344 -2.951", "H 4.876 -0.816 -0.952", "H 4.665 -2.485 0.794", "H 4.260 -3.094 -1.520", "H -0.756 -3.402 -2.501", "H 1.450 -2.497 -2.902", "H 1.081 -4.066 -1.081", "H 0.296 0.073 2.989", "H -4.424 1.449 -0.132", "H -4.234 3.246 -0.068", "H -3.472 2.315 -1.378", "H -2.425 -0.448 0.188", "H -2.743 -1.973 0.277", "H -0.867 3.036 1.056", "H 0.949 2.197 0.933", "H -0.912 -1.533 -0.677", "H 0.449 2.147 2.395", "H -0.681 0.849 3.903"], "the products' complex": ["O 0.056 1.210 1.450", "Si -0.044 -0.402 1.548", "O -1.407 -0.747 2.326", "Si -2.570 -1.783 2.879", "O 0.033 -1.133 0.120", "Si -0.643 -1.808 -1.227", "O -2.109 2.190 0.140", "Si -3.563 1.502 0.553", "F 1.199 -0.949 2.407", "C 3.404 -2.368 -0.830", "C 3.074 -0.905 -0.887", "O 2.356 -0.551 -1.928", "O 3.431 -0.117 -0.007", "O -1.095 2.163 -2.437", "O 2.283 2.244 0.566", "O 1.611 1.918 -2.100", "H -1.303 1.929 0.652", "H -2.058 -2.479 4.082", "H -3.763 -0.980 3.220", "H -2.896 -2.769 1.824", "H 0.214 -2.931 -1.664", "H -1.994 -2.307 -0.882", "H -0.747 -0.791 -2.295", "H -4.584 2.183 -0.273", "H -3.848 1.698 1.995", "H -3.566 0.048 0.254", "H 0.909 1.649 1.139", "H 3.433 -2.813 -1.833", "H 4.355 -2.523 -0.305", "H 2.608 -2.868 -0.254", "H 2.083 0.438 -1.935", "H -1.496 2.166 -1.537", "H -1.421 1.348 -2.849", "H 2.822 1.432 0.378", "H 2.812 2.807 1.152", "H 1.792 2.305 -1.219", "H 0.630 1.992 -2.223"], "saddle 4": ["O -0.748 0.852 -0.196", "Si 0.469 0.321 0.869", "O 1.449 1.398 1.666", "Si 1.447 2.201 3.103", "O 0.590 -1.299 1.194", "Si 1.515 -2.545 0.646", "O 1.614 0.250 -0.476", "Si 3.090 0.996 -0.545", "F -0.726 0.468 2.123", "C -0.141 -0.300 -4.874", "C 0.091 0.028 -3.431", "O 1.032 -0.692 -2.855", "O -0.537 0.898 -2.822", "O -4.057 -1.055 1.000", "O -2.206 -1.680 2.881", "O -3.088 1.219 0.226", "H -1.912 1.039 0.055", "H 2.724 2.949 3.178", "H 1.369 1.257 4.244", "H 0.318 3.160 3.179", "H 1.187 -2.881 -0.760", "H 2.961 -2.234 0.750", "H 1.210 -3.715 1.503", "H 3.696 0.566 -1.830", "H 2.975 2.474 -0.560", "H 3.988 0.576 0.556", "H -0.573 0.913 -1.180", "H -0.972 0.290 -5.276", "H -0.352 -1.376 -4.975", "H 0.779 -0.092 -5.442", "H 1.209 -0.378 -1.909", "H -3.440 -1.360 1.718", "H -4.933 -1.005 1.412", "H -1.576 -0.964 2.646", "H -1.728 -2.502 2.695", "H -3.211 1.873 0.934", "H -3.511 0.350 0.552"], "intermediate 3": ["O 0.678 0.712 1.137", "Si -0.210 -0.947 1.054", "O 0.835 -1.444 2.226", "Si 1.119 -2.857 3.027", "O -1.612 -0.141 1.448", "Si -3.151 -0.730 1.690", "O 0.209 -1.050 -0.536", "Si -0.107 -2.047 -1.807", "F -1.026 -2.461 1.030", "C -0.437 1.945 -3.394", "C -0.507 2.146 -1.912", "O -1.706 2.394 -1.445", "O 0.482 2.063 -1.173", "O 3.260 0.471 0.909", "O -1.829 2.607 1.137", "O 2.922 0.898 -1.756", "H 1.687 0.601 1.139", "H -0.055 -3.252 3.841", "H 1.453 -3.947 2.078", "H 2.275 -2.618 3.922", "H -3.184 -1.676 2.828", "H -3.983 0.452 2.008", "H -3.671 -1.379 0.465", "H -1.564 -2.116 -2.072", "H 0.412 -3.413 -1.556", "H 0.579 -1.475 -2.989", "H 0.495 1.302 0.358", "H -0.850 0.948 -3.620", "H -1.057 2.688 -3.914", "H 0.602 1.990 -3.741", "H -1.708 2.504 -0.429", "H 3.272 0.587 -0.077", "H 3.549 -0.441 1.067", "H -1.087 3.111 1.505", "H -1.663 1.673 1.398", "H 2.059 1.365 -1.674", "H 3.519 1.536 -2.174"], "saddle 5": ["O -0.570 0.397 0.741", "Si -0.844 -1.004 -0.190", "O -2.110 -1.038 -1.254", "Si -2.311 -0.803 -2.872", "O 0.186 -2.302 -0.068", "Si 0.332 -3.638 0.882", "O 0.265 -0.297 -1.423", "Si 1.640 -1.035 -1.996", "F -1.831 -1.610 1.064", "C 0.270 4.410 -1.522", "C 0.094 2.980 -1.151", "O 0.182 2.110 -2.089", "O -0.109 2.670 0.058", "O 0.735 -0.567 4.228", "O 2.089 0.103 1.922", "O -1.451 0.680 3.183", "H -2.252 0.178 3.399", "H -1.360 -1.624 -3.660", "H -2.143 0.624 -3.234", "H -3.695 -1.222 -3.198", "H 1.555 -4.347 0.437", "H -0.836 -4.539 0.725", "H 0.477 -3.264 2.309", "H 2.665 -1.217 -0.943", "H 1.353 -2.326 -2.661", "H 2.183 -0.098 -3.013", "H 2.552 -0.606 1.449", "H -0.118 4.594 -2.532", "H -0.208 5.064 -0.783", "H 1.354 4.618 -1.529", "H 0.166 1.097 -1.780", "H 1.326 -0.374 3.460", "H 1.151 -0.128 4.986", "H 1.275 0.256 1.406", "H -0.293 1.574 0.326", "H -0.716 0.224 3.669", "H -1.001 0.460 1.654"]}, "run_times": ["search by a learned potential (OrbMol-v2) plus a model of solvation (37 atoms): 959 s on 32 vCPUs (Intel Xeon).", "convergence of saddles, with the descents to their ends, by B3LYP-D4 in C-PCM water, in PySCF, 6 runs (37 atoms): 575 to 1,480 s each on 16 vCPUs (AMD EPYC, Intel Xeon).", "relaxation of the lowest candidates by B3LYP-D4 in C-PCM water, in PySCF, 5 runs (37 atoms): 810 to 1,220 s each on 16 vCPUs (AMD EPYC, Intel Xeon).", "vibrations by B3LYP-D4 in C-PCM water, in PySCF, 20 runs (37 atoms): 780 to 1,271 s each on 32 vCPUs (AMD EPYC, Intel Xeon).", "def2-TZVPD single points in PySCF, in four functionals in SMD water, and in ωB97M-V also in C-PCM and a vacuum, 11 runs (37 atoms): 1,268 to 1,892 s each on 8 vCPUs (AMD EPYC, Intel Xeon).", "search by a learned potential (OrbMol-v2) plus a model of solvation, 3 runs (14 to 19 atoms): 109 to 799 s each on 16 vCPUs (AMD EPYC).", "relaxation of the lowest candidates by B3LYP-D4 in C-PCM water, in PySCF (18 atoms): 395 s on 8 vCPUs (AMD EPYC).", "vibrations by B3LYP-D4 in C-PCM water, in PySCF, 3 runs (14 to 19 atoms): 130 to 315 s each on 16 vCPUs (AMD EPYC).", "relaxation of the lowest candidates by B3LYP-D4 in C-PCM water, in PySCF, 4 runs (2 to 19 atoms): 12 to 327 s each on 4 vCPUs (AMD EPYC, Intel Xeon).", "search by a learned potential (OrbMol-v2) plus a model of solvation, 2 runs (2 to 6 atoms): 11 to 18 s each on 4 vCPUs (AMD EPYC).", "vibrations by B3LYP-D4 in C-PCM water, in PySCF, 2 runs (2 to 6 atoms): 7 to 21 s each on 4 vCPUs (AMD EPYC).", "def2-TZVPD single points in PySCF, in four functionals in SMD water, and in ωB97M-V also in C-PCM and a vacuum, 5 runs (2 to 19 atoms): 11 to 358 s each on 4 vCPUs (AMD EPYC)."]}